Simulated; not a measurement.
{"formula": "Ba5La", "space_group": "P2/m", "property": "magnetic moments under pressure", "method": {"name": "r²SCAN, from cells of slightly less and more volume with the shape and atoms relaxed, at 0 K", "program": "dft", "known_error": "In our tests of r²SCAN on three strongly magnetic metals, the net moment's fall with pressure was within 12% of the measured one in two of them, but three times too small in YFe₂, and in 29 crystals whose d ln m/d ln V was 1 or more, another meta-GGA found no magnetic order in half, and typically differed by a factor of two in the rest."}, "notes": ["The remaining notes are on the crystal's structure and ground state.", "r²SCAN can give a metal moments that are too large, or that the real one lacks, and can choose the wrong order."], "caution": "Some of these results are doubtful; see the notes after them.", "structure": {"cell": {"a": 11.365, "b": 4.733, "c": 14.154, "beta": 109.16}, "sites": [["Ba", "1a", 0, 0, 0], ["Ba", "1c", 0, 0, 0.5], ["Ba", "2m", 0.3048, 0, 0.3231], ["Ba", "2m", 0.3111, 0, 0.8196], ["Ba", "2n", 0.3348, 0.5, 0.0794], ["Ba", "2n", 0.3435, 0.5, 0.5819], ["La", "2n", 0.0068, 0.5, 0.7603]], "relaxed_in": "r²SCAN", "starting_structure": "a calculated one from the Alexandria database"}, "values": {"log_moment_slope_with_log_volume": null, "hydrostatic_bulk_modulus_GPa": null}, "ground_state": {"method": "r²SCAN", "program": "dft", "energy_above_hull_meV_per_atom": 89, "magnetic_order": "antiferromagnetic"}, "notes_on_the_results": {"notes": ["Under pressure the cell's shape doesn't follow smoothly, so the numbers that follow may be far off, and don't count as results. With 2% less and more volume (steps of 0.02 in ln V), and the shape and atoms relaxed, in the same magnetic order, the pressure changes by +0.22 and −0.18 GPa, which is a bulk modulus of 9.9 GPa. Each 1% of volume changes a by 0.50%, b by 0.19% and c by 0.39%, and the angles too. The integral of the spin density's size, which is 0.62 μB per atom, changes by −3.22% when squeezed and by +2.74% when stretched, but some spins turn over, so no slope is given.", "Its elastic constants didn't settle whether the structure is mechanically stable, and these results are for it with its symmetry kept.", "The remaining notes are on the crystal's structure and ground state.", "The crystal's relaxation began in space group Cmmm with 6 atoms in the primitive cell, and didn't keep that symmetry."]}, "run_times": {"this_property": ["r²SCAN relaxation in a fixed cell, 9 runs (24 atoms, 72 k-points, spin-polarised): from 3.4 min (1 step) to 22 min (4 steps) on 16 vCPUs, summing to 71 min."]}}